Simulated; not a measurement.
{"material": "amorphous SiO₂/largely crystalline HfO₂ with an oxide layer of 50% Ce and 50% Ge", "family": "dipole layers between amorphous silica and largely crystalline hafnia", "design": {"dopant": "Ge", "codopant": "Ce", "share": 50}, "added_cations_1e14_per_cm2": {"Ce": 3.63, "Ge": 3.63}, "method": "Learned potentials made this structure. NEP89 quenched the two films, and PET-MAD relaxed them, and then, with every mass set to 25 u, melted the middle of the stack at 5000 K, held it at 3200 K for 4.5 ps, cooled it to 1400 K in 9 ps and then to 100 K, and relaxed it. r²SCAN at 500 eV (PAW, Γ point, dipole correction) then relaxed it for up to 12 steps, towards 0.12 eV/Å. Atoms tagged 0 stayed where the potentials put them, and those tagged 2 moved as one body. The undoped stacks' and crystalline oxides' values were calculated beforehand in the DFT code, with the same PAW files. A threshold shift is the vacuum step of a blank, which is the same stack with a layer of HfO₂, less this stack's.", "check_against_measurements": "This method missed its check: for six elements, differences between mean shifts were 0.32 V off, where 0.25 was allowed and predicting no change gives 0.44. That supports a large change's direction, and not its size. The other quantities are unchecked. No measured shift was compared for Ce. No measured shift was compared for Ge.", "limits": "There is no silicon channel, gate metal or fixed charge, and the layer was put at the interface by hand. The potentials have no explicit long-range electrostatics. PET-MAD's energies favour large dipoles more than r²SCAN's do, so it probably exaggerates differences between layers. The slab's free faces can set its gap. The melt's height is fixed by an assumed volume for each oxide, which the added thickness mostly repeats.", "note": "This is one small glass. Its step scatters from glass to glass by 0.6 to 1.2 V, depending on the layer, so only the mean of many is a prediction. A state's shares are as the DFT code divides it among the atoms, and another division would give other shares.", "zero_of_the_shifts": "The blank only adds HfO₂ to HfO₂, which should shift nothing, yet its vacuum step lies 0.26 ± 0.05 V from that of the stack with no layer, for an unknown cause. So the zero of these shifts is unsure by about that much, and those from the blank were mostly more negative than the measured ones.", "threshold_shift_of_all_cells_V": {"mean": -0.392, "standard_error": 0.061, "cells": 122, "mean_from_the_stack_with_no_layer": -0.126}, "r2SCAN": {"vacuum_step_hafnia_less_silica_eV": -0.604, "slab_gap_eV": 1.738, "highest_filled_state_shares": {"O": 0.95, "Si": 0.0, "Hf": 0.05, "Ge": 0.0, "Ce": 0.0}, "lowest_empty_state_shares": {"O": 0.03, "Si": 0.0, "Hf": 0.0, "Ge": 0.0, "Ce": 0.96}, "threshold_shift_V": -0.989, "largest_force_left_eV_per_angstrom": 0.081, "dopants": {"Ce": {"effective_coordination_number": 4.47, "oxygen_bond_angstrom": 2.185, "share_of_its_oxygens_on_Si": 0.06, "share_of_its_oxygens_on_Hf": 0.53}, "Ge": {"effective_coordination_number": 3.94, "oxygen_bond_angstrom": 1.751, "share_of_its_oxygens_on_Si": 0.2, "share_of_its_oxygens_on_Hf": 0.33}}, "Si_O_Si_bridges": 46, "oxygens_on_one_Si": 4, "O_O_bonds": 0}, "structure_from_the_learned_potentials": {"cell_angstrom": [10.5, 10.5, 30.0], "elements": "O O O Si O O Si O O Si Si Si O O Si Si O Si O Si O Si Si Si O O Si O Si O O O Si Si O O Si O O Si O O Si O O O O O O O O O O Si O Si Si O O Si O O O O O O O O Si O O O O O O O Hf Hf Hf Hf Hf Hf O Hf O Hf O O O O Hf O Hf O O O Hf O O Hf O O O O O O Hf Hf O O O O Hf Hf O O O O O O O O O O Hf O O O O O Hf Hf Hf Hf O Hf O Hf O O O O O Hf Ge O Ge Ce O Ge O O O O O Ce O O O Ge Ce Ce O O O O O O", "tags": "100100001000001110111101111100100010100001000010111100110001100001110101211222212111111212221122221122111111212121212111212221212211222212121221111111111111111111111111", "positions_angstrom": [[1.122, 0.182, 12.931], [1.394, 6.51, 7.742], [8.62, 4.161, 5.485], [0.692, 6.799, 11.262], [8.257, 10.079, 9.024], [5.277, 7.773, 5.956], [3.845, 8.242, 6.524], [9.301, 0.424, 6.923], [4.914, 8.386, 10.424], [4.896, 7.31, 9.235], [1.675, 0.043, 9.11], [8.517, 4.153, 8.612], [9.757, 8.275, 7.656], [2.667, 0.768, 8.073], [8.416, 10.342, 10.652], [6.176, 1.715, 11.661], [4.59, 1.674, 12.171], [6.628, 7.547, 6.81], [4.384, 5.885, 9.828], [1.967, 9.552, 12.071], [3.721, 2.183, 9.875], [7.636, 7.999, 12.398], [4.367, 3.67, 6.527], [4.689, 8.211, 12.028], [9.718, 0.75, 11.132], [10.055, 5.92, 11.986], [8.55, 5.45, 11.559], [1.117, 8.182, 11.995], [2.022, 5.938, 6.359], [6.277, 7.185, 8.377], [8.584, 8.996, 11.542], [3.202, 4.806, 6.393], [3.911, 0.792, 7.062], [8.727, 9.536, 7.574], [6.217, 2.595, 10.237], [3.847, 7.892, 8.128], [0.393, 1.415, 12.094], [3.892, 2.138, 6.104], [4.679, 3.568, 8.117], [0.535, 7.675, 8.462], [0.061, 2.708, 6.653], [7.016, 2.195, 12.948], [7.195, 4.681, 6.155], [7.486, 8.92, 6.742], [1.434, 8.998, 8.706], [0.747, 5.16, 5.642], [10.026, 2.47, 12.958], [3.81, 9.864, 6.282], [10.488, 7.124, 9.855], [6.965, 0.402, 11.14], [6.125, 8.579, 12.655], [1.771, 2.282, 11.689], [7.202, 4.192, 7.693], [10.064, 4.243, 6.304], [7.5, 6.672, 11.445], [3.588, 5.608, 11.224], [5.148, 2.332, 9.045], [7.341, 6.294, 6.094], [0.371, 0.977, 8.909], [3.372, 2.528, 11.389], [2.116, 10.366, 10.652], [2.702, 7.331, 5.77], [9.688, 4.899, 7.756], [8.979, 2.593, 8.729], [5.714, 4.137, 5.677], [2.015, 5.914, 11.039], [3.712, 4.087, 11.734], [8.459, 4.694, 10.131], [9.943, 1.676, 7.778], [4.235, 6.658, 12.285], [5.21, 1.019, 8.058], [3.502, 9.219, 12.502], [9.93, 0.826, 24.515], [4.691, 9.72, 19.03], [10.123, 6.962, 20.37], [1.181, 3.22, 22.499], [2.933, 4.637, 22.981], [1.181, 1.974, 24.087], [8.187, 7.219, 24.09], [10.19, 5.832, 18.431], [6.433, 4.638, 22.98], [8.001, 3.039, 20.376], [9.852, 3.964, 20.675], [8.307, 7.996, 20.438], [2.976, 4.461, 20.857], [2.949, 0.46, 19.188], [6.518, 9.552, 20.866], [8.192, 8.468, 22.508], [6.359, 5.336, 16.774], [1.182, 5.747, 22.7], [9.934, 9.883, 22.993], [1.184, 8.469, 22.507], [1.27, 3.184, 20.388], [4.717, 1.696, 18.719], [9.937, 8.515, 24.47], [2.932, 8.517, 24.463], [8.182, 1.972, 24.085], [2.93, 3.27, 24.456], [8.482, 2.976, 15.234], [6.366, 5.595, 18.962], [9.931, 3.268, 24.461], [4.682, 0.499, 22.697], [6.484, 7.074, 20.531], [9.94, 4.671, 16.851], [9.679, 2.019, 17.619], [1.164, 9.555, 18.84], [4.765, 8.231, 20.381], [3.025, 5.735, 19.205], [4.684, 5.751, 22.692], [4.794, 7.551, 14.776], [6.43, 3.268, 24.451], [2.393, 0.525, 17.188], [2.93, 9.885, 22.99], [6.389, 0.411, 19.278], [2.937, 6.074, 24.509], [6.399, 4.442, 20.825], [8.184, 0.495, 22.701], [2.942, 7.133, 20.648], [2.866, 9.673, 20.844], [3.021, 1.957, 20.577], [2.932, 0.829, 24.512], [9.785, 9.938, 16.829], [1.18, 0.497, 22.702], [4.68, 3.225, 22.497], [6.432, 9.886, 22.989], [4.566, 4.337, 18.755], [6.434, 6.075, 24.508], [8.162, 7.525, 13.833], [8.188, 3.22, 22.499], [8.185, 5.748, 22.697], [9.906, 0.422, 18.745], [4.684, 3.057, 20.344], [4.681, 1.975, 24.081], [4.685, 7.221, 24.087], [9.933, 6.073, 24.513], [9.934, 4.635, 22.985], [6.27, 1.852, 20.718], [1.184, 7.22, 24.092], [8.416, 1.177, 19.813], [6.435, 8.517, 24.461], [4.713, 6.84, 18.827], [4.683, 8.473, 22.505], [6.43, 0.828, 24.51], [1.183, 8.272, 20.415], [8.46, 3.002, 13.497], [1.468, 6.968, 18.493], [3.971, 8.913, 15.461], [2.809, 1.333, 15.307], [6.89, 1.022, 17.417], [10.024, 3.034, 16.283], [0.93, 1.442, 19.538], [7.299, 3.673, 18.605], [3.37, 8.246, 16.983], [8.246, 6.376, 18.891], [8.078, 4.589, 12.864], [6.659, 6.623, 15.178], [4.306, 2.762, 15.721], [9.848, 7.359, 17.026], [2.272, 9.33, 14.907], [8.626, 8.638, 17.134], [6.017, 2.789, 16.911], [1.346, 8.694, 16.791], [1.339, 4.484, 18.868], [8.214, 9.242, 18.776], [0.975, 2.53, 15.454], [9.945, 9.525, 20.834], [7.122, 8.283, 16.422], [4.602, 0.018, 15.351]]}, "structure_after_r2SCAN": {"cell_angstrom": [10.5, 10.5, 30.0], "elements": "O O O Si O O Si O O Si Si Si O O Si Si O Si O Si O Si Si Si O O Si O Si O O O Si Si O O Si O O Si O O Si O O O O O O O O O O Si O Si Si O O Si O O O O O O O O Si O O O O O O O Hf Hf Hf Hf Hf Hf O Hf O Hf O O O O Hf O Hf O O O Hf O O Hf O O O O O O Hf Hf O O O O Hf Hf O O O O O O O O O O Hf O O O O O Hf Hf Hf Hf O Hf O Hf O O O O O Hf Ge O Ge Ce O Ge O O O O O Ce O O O Ge Ce Ce O O O O O O", "tags": "100100001000001110111101111100100010100001000010111100110001100001110101211222212111111212221122221122111111212121212111212221212211222212121221111111111111111111111111", "positions_angstrom": [[1.103, 0.186, 12.933], [1.394, 6.51, 7.742], [8.62, 4.161, 5.485], [0.677, 6.81, 11.271], [8.257, 10.079, 9.024], [5.277, 7.773, 5.956], [3.845, 8.242, 6.524], [9.301, 0.424, 6.923], [4.882, 8.383, 10.431], [4.896, 7.31, 9.235], [1.675, 0.043, 9.11], [8.517, 4.153, 8.612], [9.757, 8.275, 7.656], [2.667, 0.768, 8.073], [8.4, 10.325, 10.665], [6.18, 1.714, 11.651], [4.598, 1.687, 12.159], [6.628, 7.547, 6.81], [4.371, 5.892, 9.834], [1.948, 9.562, 12.077], [3.719, 2.19, 9.872], [7.588, 7.996, 12.447], [4.367, 3.67, 6.527], [4.661, 8.223, 12.042], [9.706, 0.737, 11.135], [10.026, 5.951, 11.996], [8.528, 5.465, 11.559], [1.089, 8.197, 12.0], [2.022, 5.938, 6.359], [6.277, 7.185, 8.377], [8.545, 8.993, 11.585], [3.202, 4.806, 6.393], [3.911, 0.792, 7.062], [8.727, 9.536, 7.574], [6.222, 2.602, 10.23], [3.847, 7.892, 8.128], [0.383, 1.414, 12.092], [3.892, 2.138, 6.104], [4.679, 3.568, 8.117], [0.535, 7.675, 8.462], [0.061, 2.708, 6.653], [7.031, 2.176, 12.939], [7.195, 4.681, 6.155], [7.486, 8.92, 6.742], [1.434, 8.998, 8.706], [0.747, 5.16, 5.642], [10.031, 2.473, 12.96], [3.81, 9.864, 6.282], [10.492, 7.125, 9.852], [6.942, 0.394, 11.113], [6.089, 8.609, 12.66], [1.771, 2.273, 11.681], [7.202, 4.192, 7.693], [10.064, 4.243, 6.304], [7.465, 6.678, 11.472], [3.579, 5.619, 11.234], [5.148, 2.332, 9.045], [7.341, 6.294, 6.094], [0.371, 0.977, 8.909], [3.373, 2.531, 11.388], [2.11, 10.364, 10.652], [2.702, 7.331, 5.77], [9.688, 4.899, 7.756], [8.979, 2.593, 8.729], [5.714, 4.137, 5.677], [2.006, 5.931, 11.058], [3.701, 4.093, 11.735], [8.453, 4.72, 10.118], [9.943, 1.676, 7.778], [4.227, 6.663, 12.303], [5.21, 1.019, 8.058], [3.472, 9.224, 12.525], [9.781, 0.784, 24.685], [4.547, 9.717, 19.218], [9.996, 6.942, 20.496], [1.032, 3.177, 22.669], [2.784, 4.594, 23.15], [1.032, 1.932, 24.256], [8.037, 7.176, 24.26], [10.063, 5.86, 18.565], [6.284, 4.596, 23.149], [7.862, 3.028, 20.551], [9.705, 3.944, 20.864], [8.177, 7.996, 20.593], [2.835, 4.439, 21.012], [2.805, 0.455, 19.358], [6.398, 9.523, 21.017], [8.043, 8.426, 22.677], [6.231, 5.389, 16.911], [1.033, 5.705, 22.869], [9.784, 9.841, 23.163], [1.035, 8.426, 22.676], [1.121, 3.184, 20.556], [4.588, 1.69, 18.883], [9.787, 8.473, 24.639], [2.783, 8.475, 24.633], [8.033, 1.93, 24.255], [2.781, 3.227, 24.625], [8.453, 3.023, 15.238], [6.232, 5.608, 19.143], [9.782, 3.226, 24.63], [4.532, 0.456, 22.866], [6.349, 7.06, 20.696], [9.823, 4.72, 16.95], [9.552, 2.058, 17.689], [0.995, 9.558, 18.986], [4.622, 8.214, 20.55], [2.878, 5.732, 19.363], [4.535, 5.709, 22.862], [4.73, 7.662, 14.851], [6.28, 3.226, 24.62], [2.24, 0.539, 17.353], [2.781, 9.843, 23.159], [6.258, 0.402, 19.451], [2.788, 6.032, 24.678], [6.25, 4.428, 20.993], [8.035, 0.453, 22.87], [2.788, 7.112, 20.806], [2.705, 9.654, 20.998], [2.874, 1.943, 20.736], [2.782, 0.786, 24.681], [9.683, 9.963, 16.929], [1.031, 0.454, 22.872], [4.53, 3.183, 22.666], [6.282, 9.844, 23.158], [4.438, 4.332, 18.915], [6.284, 6.033, 24.677], [8.063, 7.5, 13.891], [8.039, 3.177, 22.668], [8.035, 5.706, 22.866], [9.772, 0.475, 18.83], [4.541, 3.046, 20.517], [4.531, 1.932, 24.25], [4.536, 7.179, 24.256], [9.784, 6.031, 24.682], [9.784, 4.592, 23.154], [6.138, 1.839, 20.882], [1.035, 7.178, 24.261], [8.305, 1.191, 19.951], [6.286, 8.475, 24.63], [4.57, 6.846, 18.993], [4.534, 8.431, 22.674], [6.28, 0.786, 24.679], [1.033, 8.276, 20.576], [8.462, 2.999, 13.504], [1.361, 6.976, 18.6], [3.884, 8.987, 15.585], [2.683, 1.384, 15.48], [6.777, 1.029, 17.608], [9.918, 3.09, 16.37], [0.787, 1.469, 19.659], [7.162, 3.689, 18.776], [3.287, 8.285, 17.099], [8.106, 6.39, 19.031], [8.072, 4.556, 12.823], [6.542, 6.646, 15.31], [4.128, 2.867, 15.922], [9.725, 7.396, 17.186], [2.19, 9.378, 15.027], [8.516, 8.68, 17.262], [5.839, 2.781, 17.123], [1.246, 8.711, 16.932], [1.174, 4.498, 19.043], [8.1, 9.244, 18.91], [0.872, 2.614, 15.539], [9.791, 9.479, 21.012], [7.043, 8.329, 16.487], [4.517, 0.1, 15.53]]}, "run_times": ["melt and quench of 2 cells with the learned potential PET-MAD, 64 runs (168 atoms): 2,917 to 5,629 s each on 4 vCPUs (AMD EPYC, Intel Xeon).", "r²SCAN relaxation, 128 runs (168 atoms): 474 to 12,619 s each on 16 vCPUs (AMD EPYC, Intel Xeon).", "HSE06 single point, 4 runs (168 atoms): 518 to 1,249 s each on 16 vCPUs (AMD EPYC, Intel Xeon)."]}